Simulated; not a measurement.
{"formula": "NbSe2", "space_group": "P6_3/mmc", "property": "dilute substitutional solute", "of": {"solute": "Si"}, "method": {"name": "r²SCAN+rVV10 supercell, relaxed in a fixed cell and corrected for its strain", "program": "dft", "known_error": "In pure non-magnetic metals, plain r²SCAN missed 22 measured heats of solution by 0.13 eV on average and up to 0.5, 32 changes of volume by 0.6 Å³ and up to 3.8, with transition metals' the worst, and 18 bindings with a vacancy by 0.07 eV and up to 0.2, and all three heats at saturation were 0.3 to 0.7 eV too high; no compound was checked; no magnet was checked in this functional."}, "notes": ["One atom of Si took the place of one of Nb or Se in a ferromagnetic supercell of 54 atoms that repeats every 10.4 Å, and the atoms were relaxed in the fixed cell. Each of two unlike sites was calculated.", "The remaining notes are on the crystal's structure and ground state.", "r²SCAN+rVV10 can give a metal moments that are too large, or that the real one lacks, and can choose the wrong order."], "caution": "Some of these results are doubtful; see the notes after them.", "values": {"heat_of_solution_from_its_element_eV": null, "heat_of_solution_at_saturation_eV": null, "change_of_volume_Å3_per_solute_atom": null}, "structure": {"cell": {"a": 3.475, "c": 12.811}, "sites": [["Nb", "2b", 0, 0, 0.25], ["Se", "4f", "1/3", "2/3", 0.12]], "relaxed_in": "r²SCAN+rVV10", "starting_structure": "a measured one from the Crystallography Open Database"}, "ground_state": {"method": "r²SCAN+rVV10", "program": "dft", "energy_above_hull_meV_per_atom": 0, "magnetic_order": "ferromagnetic", "kind_of_order_is_decided_in_this_method": false}, "notes_on_the_results": {"notes": ["With the Si on Nb, a check fails. It changes the moments of atoms over 5.1 Å away by up to 0.8 μB, so the supercell has left the crystal's magnetic state. With the Si on Se, a check fails. It changes the moments of atoms over 5.1 Å away by up to 0.3 μB, so the supercell has left the crystal's magnetic state. So the numbers below are only as calculated, and none counts as a value.", "Its heat of solution on Nb is 0.52 eV, counted from Si (space group Fd-3m). That is for the growth of the host that favours the solute most, with a chemical potential, counted from the element at 0 K, of −2.67 eV for Nb, in equilibrium with solid NbSe₃ from the Materials Project. The heat would be 1.95 eV on Se, in the growth that favours each. So those differences needn't be site preferences. The Si prefers the site of Nb to that of Se by 1.97 eV where the host is grown poorest in Nb, and the site of Nb to that of Se by 0.35 eV where it is poorest in Se. At saturation the heat on Nb is 1.67 eV, with chemical potentials, counted from the elements at 0 K, of −1.16 eV for Si and −2.67 eV for Nb, in equilibrium with solid SiSe₂ (structure by analogy). That heat depends on how stable solid SiSe₂ really is, for which only a predicted structure was used. The higher the heat at saturation, the less dissolves.", "With the Si on Nb, relaxing moves the nearest atoms: 6 Se by between 0.37 Å inwards and 0.33 Å outwards. The Si ends 0.56 Å off the site, and as nearest neighbours has 5 Se at 2.37 to 2.50 Å. By the cell's stress and the host's bulk modulus, each atom of Si would shrink the crystal by 0.6 Å³, or 3% of a mean atom's volume. The Si has next to no moment. It changes the crystal's net moment by −5.95 μB.", "No site between the atoms was calculated. Each cell was relaxed again after the Si had been pushed 0.3 Å off its place, so that no symmetry could hold it. That lowered the cell's energy by 0.30 eV for the lone Si on Nb, and the results above are for that form. A lower form may still have been missed. Zero-point motion and the entropy of vibrations are left out.", "The remaining notes are on the crystal's structure and ground state.", "The magnetic order is undecided, since the lowest states are too close to rank with confidence.", "The gap depends on the order: in r²SCAN+rVV10 and on the same k-points, another state, with opposed spins and no net moment, has a gap of 0.22 eV."]}, "run_times": {"this_property": ["Choice of a supercell: 4 s on 16 vCPUs (AMD EPYC).", "r²SCAN+rVV10 single point, 6 runs (spin-polarised): from 12 s (6 atoms, 1,620 k-points) to 14 min (54 atoms, 180 k-points) on 16 vCPUs (AMD EPYC), summing to 23 min.", "r²SCAN+rVV10 relaxation in a fixed cell, 7 runs (54 atoms, 3×3×3 k-mesh, spin-polarised): from 95 s (5 steps) to 6.8 min (8 steps) on 16 vCPUs (AMD EPYC), summing to 25 min.", "Together these used 13 vCPU-hours.", "Its runs, timed or not, include those on the perfect crystal, but not any shared ones behind its elements' energies and its competing phases."]}}